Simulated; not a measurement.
{"formula": "CuCoIrS4", "space_group": "Imma", "property": "relaxed structure and formation energy", "method": {"name": "r²SCAN", "program": "dft", "known_error": "On compounds other than oxides and halides in our tests, it missed measured formation enthalpies by 0.06 eV per atom and volumes by 1.6% on average. Its competing phases and elements may have used any of our builds. Put on one zero, their energies agreed within 0.13 meV per atom in nine of ten, but about one magnetic run in fifty ended in another state."}, "notes": ["A learned potential took the relaxation's first steps, and DFT finished it. No distortion of lower symmetry was looked for, except any that an order of spins or orbitals brings, so the crystal may be unstable against one.", "The values with spin–orbit coupling rest on a further run, with no atom moved. All the others leave it out.", "The hull is built from a list of measured and predicted phases of these elements, in the same method. Most of those were relaxed by a learned potential and then loosely by DFT, which in a few left the potential's cell as it was.", "In our tests the cohesive energies of 22 transition metals missed by 0.4 eV per atom on average, and a compound carries its elements' errors in proportion.", "The states at the Fermi level are averaged over about 0.1 eV.", "A label such as S1 counts that element's sites, in the structure's order.", "Our list of phases has no other structure of this formula, so none was compared."], "structure": {"cell": {"a": 6.693, "b": 6.966, "c": 9.644}, "sites": [["Cu", "4e", 0, 0.25, 0.6294], ["Co", "4c", 0.25, 0.25, 0.25], ["Ir", "4a", 0, 0, 0], ["S", "8h", 0, 0.0264, 0.2438], ["S", "8i", 0.2343, 0.25, 0.0146]], "relaxed_in": "r²SCAN", "before_relaxation": {"source": "a calculated one from the Alexandria database", "space_group": "Imma", "cell": {"a": 6.753, "b": 6.993, "c": 9.712}, "sites": [["Cu", "4e", 0, 0.25, 0.6293], ["Co", "4c", 0.25, 0.25, 0.25], ["Ir", "4a", 0, 0, 0], ["S", "8h", 0, 0.0286, 0.2432], ["S", "8i", 0.2338, 0.25, 0.0159]]}}, "values": {"formation_energy_eV_per_atom": -0.499, "energy_above_hull_meV_per_atom": 6, "cohesive_energy_eV_per_atom": 4.44, "band_gap_eV": 0.0, "states_at_fermi_level_per_eV_per_atom": 0.64, "unenhanced_sommerfeld_coefficient_mJ_per_K2_per_mol_of_atoms": 1.51, "density_g_per_cm3": 6.54, "volume_Å3_per_atom": 16.06, "magnetic_order": "none", "formation_energy_with_spin_orbit_eV_per_atom": -0.502, "band_gap_with_spin_orbit_eV": 0.0, "states_at_fermi_level_with_spin_orbit_per_eV_per_atom": 0.56, "dimensions_of_bonding": 3, "is_polar": false, "nearest_neighbours_Å": {"Cu–S": 2.26, "Co–S": 2.27, "Ir–S": 2.35}, "neighbours": {"Cu": "4 S (2 at 2.26 and 2 at 2.28 Å) [CuS₄ tetrahedron, angles 104 to 115°]", "Co": "6 S (2 at 2.27 and 4 at 2.29 Å) [CoS₆ octahedron, angles 86 to 94°]", "Ir": "6 S (4 at 2.35 and 2 at 2.36 Å) [IrS₆ octahedron, angles 83 to 97°]", "S1": "1 Cu at 2.28 Å, 2 Co at 2.29 Å and 1 Ir at 2.36 Å", "S2": "1 Cu at 2.26 Å, 1 Co at 2.27 Å and 2 Ir at 2.35 Å"}, "shortest_distances_of_other_pairs_Å": {"Co–Co": 3.35, "Co–Ir": 3.41, "Ir–Ir": 3.48, "Cu–Ir": 3.97}, "lowest_mixture_of_other_formulas": [{"formula": "CuCo2S4", "space_group": "Fd-3m", "share_of_atoms": 0.5, "formation_energy_eV_per_atom": -0.516, "structure_is_from": "the Materials Project"}, {"formula": "CuIr2S4", "space_group": "Fd-3m", "share_of_atoms": 0.5, "formation_energy_eV_per_atom": -0.495, "structure_is_from": "the Materials Project"}], "energy_above_that_mixture_meV_per_atom": 6}, "notes_on_the_results": {"notes": ["Through its 4 S, Cu shares corners with 6 Co and 6 Ir. Through its 6 S, Co shares edges with 2 Co and 4 Ir, and corners with 6 Cu. Through its 6 S, Ir shares edges with 4 Co and 2 Ir, and corners with 6 Cu.", "The formation energy is relative to fcc Cu, ferromagnetic fcc Co (lower in r²SCAN than its usual form), fcc Ir and orthorhombic S₈.", "No lower state came from starting with parallel or opposed spins."]}, "run_times": {"relaxation_and_ground_state": ["The learned potential PET-OMat, first guess at the structure, which DFT may not use (14 atoms): 7 s on 4 vCPUs (AMD EPYC).", "r²SCAN single point, 4 runs (14 atoms): from 13 s (192 k-points, light settings) to 17 s (48 k-points, spin-polarised) on 4 vCPUs (AMD EPYC), summing to 60 s.", "r²SCAN single point, 24 runs: from 8 s (14 atoms, 400 k-points) to 71 s (28 atoms, 96 k-points, spin-polarised, light settings) on 16 vCPUs (AMD EPYC), summing to 10 min.", "r²SCAN relaxation (14 atoms, 192 k-points, 5 steps): 11 s on 16 vCPUs (AMD EPYC).", "r²SCAN single point with band energies (14 atoms, 192 k-points, bands at 176 k-points): 14 s on 16 vCPUs (AMD EPYC).", "r²SCAN single point with density of states (14 atoms, 75 k-points, 600-point k-mesh for the density of states): 10 s on 16 vCPUs (AMD EPYC).", "r²SCAN+SOC single point with density of states (14 atoms, 75 k-points, 600-point k-mesh for the density of states): 28 s on 16 vCPUs (AMD EPYC).", "Together these used 3.0 vCPU-hours."]}}